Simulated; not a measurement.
{"formula": "La2FeSnO6", "space_group": "R-3", "property": "magnetic ordering temperature, exchange couplings and magnons", "method": {"name": "r²SCAN+U (U = 2.5 eV on Fe) fit to collinear orders' energies, with a classical Monte Carlo", "program": "The DFT code and UppASD 6.0.2", "known_error": "On oxides and fluorides with a U it was mostly too low, and came within a quarter of the measured ordering temperature for 7 of 9 in our first test but only 1 of 11 in a second, where it gave 0.1 to 2 times the measured one, and it was far too high for a ferromagnetic iodide."}, "notes": ["The couplings are from the energies of collinear orders, with the relaxed crystal held. 12 runs were made, in cells of up to 40 atoms. The k-meshes have 16 to 36 points.", "The magnons are from linear spin-wave theory without anisotropy.", "The Curie–Weiss temperature is much rougher than an ordering temperature, and can have the wrong sign where couplings compete.", "A coupling's neighbours are the number of such pairs that an atom of its first site has, on average.", "With the same couplings, quantum spins S would have mean-field and Curie–Weiss temperatures (S + 1)/S times as large as these classical ones.", "With a U the couplings and magnons may still be too strong. Classical spins order too low, which can hide that in the temperature.", "The values leave out spin–orbit coupling.", "The remaining notes are on the crystal's structure and ground state.", "In our tests on oxides, the gap in r²SCAN with a U missed measured ones by 0.5 eV on average, and was about as often too wide as too narrow.", "r²SCAN+U can choose the wrong magnetic order, or give one to a crystal that really has none."], "caution": "Some of these results are doubtful; see the notes after them.", "values": {"neel_temperature_K": 5.5, "mean_field_temperature_K": 14, "curie_weiss_temperature_K": -37, "model_keeps_the_order": true, "magnon_bandwidth_meV": 3.4, "fastest_magnon_speed_km_per_s": 2.1, "slowest_magnon_speed_km_per_s": 0.35, "mean_spins_with_what_they_induce_μB": {"Fe": 4.0}, "chief_couplings": [{"pair": "Fe–Fe", "distance_Å": 5.62, "neighbours": 6, "spins": "67% opposed", "J_meV": -0.86}, {"pair": "Fe–Fe", "distance_Å": 5.81, "neighbours": 6, "spins": "67% opposed", "J_meV": -0.79}, {"pair": "Fe–Fe", "distance_Å": 8.08, "neighbours": 6, "spins": "parallel", "J_meV": 0.04}]}, "structure": {"cell": {"a": 5.811, "c": 13.518}, "sites": [["La", "6c", 0, 0, 0.2489], ["Fe", "3a", 0, 0, 0], ["Sn", "3b", 0, 0, 0.5], ["O", "18f", 0.0113, 0.4146, 0.2514]], "relaxed_in": "r²SCAN+U (U = 2.5 eV on Fe)", "starting_structure": "a calculated one from the Alexandria database"}, "ground_state": {"method": "r²SCAN+U", "program": "dft", "energy_above_hull_meV_per_atom": 49, "magnetic_order": "antiferromagnetic"}, "notes_on_the_results": {"notes": ["They are fitted to E = −Σ J e·e over pairs of unit vectors, so a positive J favours parallel spins. There are 3 couplings, out to 8.1 Å, which take in those of longer bonds. The fit misses the energies by 0.01 meV per spin, where those energies span 6.6 meV per spin.", "All of one atom's couplings add up to: Fe +3.56 meV. In such a sum each counts as positive where it favours this order. In the model, parallel spins lie 6.6 meV per spin above this order, with the structure held.", "In the model this order is stable against every small turn, so no spiral, canting or other order lies lower.", "Couplings that oppose this order cancel 48% of those that favour it. The Monte Carlo's figure is sensitive to errors in that share.", "The remaining notes are on the crystal's structure and ground state.", "The lowest calculated mixture of competing phases rests on the fitted energy of Fe, with which that metal's compounds are usually off by 0.1 eV for each of its atoms, and seldom by over 0.3. Alloys and other metal-rich compounds of Fe are left out in r²SCAN+U, and one of them might lower the mixture."]}, "run_times": {"this_property": ["r²SCAN+U single point, 10 runs (spin-polarised): from 9 s (20 atoms, 36 k-points) to 55 s (40 atoms, 3×3×3 k-mesh) on 16 vCPUs (AMD EPYC), summing to 5.0 min.", "r²SCAN+U single point, 2 runs (20 atoms, 32 k-points, spin-polarised): 43 to 54 s each on 4 vCPUs (AMD EPYC).", "UppASD, classical Heisenberg Monte Carlo temperature scan with the model's ground state and spin waves (2 spins and 18 couplings per cell, supercells of some thousands of spins): 17 s on 16 vCPUs (Intel Xeon).", "Together these used 92 vCPU-minutes."]}}